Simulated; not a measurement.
{"material": "amorphous Al₅₈Y₄₂ oxide", "family": "amorphous high-κ oxides", "design": {"base": "Al", "second": "Y", "second_percent": 42, "third": null, "third_percent": 0, "fourth": null, "fourth_percent": 0, "nitrogen": 0}, "nominal_atomic_percent": {"Al": 23.2, "O": 60.0, "Y": 16.8}, "method": "One cell of this glass, which learned potentials quenched from the melt and DFT then relaxed. One cell's values scatter about the glass's. Springs kept the hot anions from pairing. So fast a quench leaves more disorder than a real glass has, and the composition may really crystallise or unmix. VASP then calculated the cells in r²SCAN+rVV10 at one k-point, without spin. A cell counts as relaxed if no force is over 0.15 eV/Å. A learned potential proposes how the ions follow a strain or a field, and directions in which it slides are pinned. That can leave one cell's modulus a fifth too high. The moduli are Voigt's averages, an upper bound. Neighbours are counted within 1.32 times the cation's usual distance to its three nearest anions, and their means are over the cations. The mean bond length averages each kind of bond's median. The formation energy is from the elements' crystals and molecules, whose runs had their own cutoff and k-meshes, with no correction. The electrons' responses are plain r²SCAN's. The spectrum is of independent electrons on a finer mesh, with the empty bands raised by HSE06's shift. Tauc's line is fitted where α is 30,000 to 200,000 per cm, and no gap is given where it ends well below the cells' lowest transitions. The index is at 633 nm, from ε∞ in a finite field, with that spectrum's dispersion.", "check_against_measurements": {"summary": "Against measurements on dense films and bulk glasses of oxides and oxynitrides, this method's mean error, and its root-mean-square error in a change, were: density 1% low and 5% (45 cases); Young's modulus 18% low and 21% (29 cases); index 1% high and 3% (34 cases); dielectric constant κ 3% low and 37% (76 cases); Tauc gap 13% low and 23% (31 cases, and 1 with no value). Over amorphous materials of all sorts, they were 1% high and 2% for 50 bond lengths, and 1% high and 13% for 53 coordination numbers. No formation energy or thermal conductivity was compared.", "properties": {"density": {"bar": "met", "least_change_taken_as_resolved": "12%"}, "Young's modulus": {"bar": "missed, with an error in a change of 21% (23% among films), against a bar of 11% and 64% for predicting no change", "least_change_taken_as_resolved": "26%"}, "refractive index": {"bar": "missed, with an error in a change of 4.1% among films, against a bar of 3.5% and 19% for predicting no change", "least_change_taken_as_resolved": "7%"}, "dielectric constant κ": {"bar": "missed, with an error in a change of 37% (45% among films), against a bar of 15% and 90% for predicting no change", "least_change_taken_as_resolved": "57%"}, "Tauc gap": {"bar": "missed, with an error in a change of 23%, against a bar of 9% and 39% for predicting no change", "least_change_taken_as_resolved": "26%"}, "mean bond length": {"bar": "missed, with an error in a change of 2.7% among films, against a bar of 2% and 22% for predicting no change", "least_change_taken_as_resolved": "4%"}, "mean coordination number": {"bar": "missed, with an error in a change of 13% (15% among films), against a bar of 10% and 69% for predicting no change", "least_change_taken_as_resolved": "17%"}}}, "atoms_in_the_cell": {"Al": 23, "O": 60, "Y": 17}, "density_g_per_cm3": 4.09, "youngs_modulus_gpa": 89.826, "mean_coordination": 5.325, "mean_bond_length_angstrom": 2.064, "formation_energy_ev_per_atom": -3.5, "static_dielectric_constant": 13.572, "refractive_index": 1.81, "tauc_gap_ev": 5.627, "bulk_modulus_gpa": 82.713, "shear_modulus_gpa": 34.051, "electronic_dielectric_constant": 3.208, "hse06_gap_between_levels_at_gamma_ev": 5.343, "failures": [], "structure_from_the_learned_potential": {"cubic_cell_side_angstrom": 10.799, "positions_angstrom": {"Al": [[0.582, 6.016, 6.378], [6.745, 8.275, 7.493], [9.346, 3.834, 7.448], [8.237, 3.898, 9.875], [7.416, 2.863, 4.793], [10.381, 8.984, 6.658], [7.919, 1.089, 0.391], [4.766, 0.934, 5.052], [2.158, 4.1, 5.577], [1.701, 5.897, 0.579], [2.613, 3.062, 1.09], [9.001, 7.904, 3.952], [9.674, 1.962, 2.889], [2.665, 0.55, 10.197], [2.038, 1.953, 3.7], [4.649, 7.007, 1.52], [6.206, 6.568, 9.522], [0.601, 4.584, 3.092], [4.031, 6.703, 7.995], [9.177, 9.666, 9.597], [4.848, 4.381, 6.347], [4.029, 1.464, 8.008], [10.581, 7.701, 1.33]], "O": [[5.534, 1.327, 9.077], [8.795, 3.469, 5.801], [3.447, 10.527, 8.673], [1.731, 4.85, 7.138], [1.141, 10.461, 10.128], [7.679, 8.675, 9.67], [6.018, 5.961, 2.228], [0.472, 1.16, 3.33], [8.892, 0.205, 6.667], [9.08, 8.507, 5.6], [10.014, 8.68, 8.375], [6.898, 3.393, 3.159], [5.437, 10.284, 4.305], [2.221, 1.371, 1.027], [6.365, 4.38, 5.477], [3.721, 1.398, 3.629], [4.804, 5.514, 9.109], [9.336, 1.12, 1.42], [0.768, 7.688, 6.051], [7.449, 6.688, 8.076], [2.626, 7.704, 8.199], [0.569, 6.953, 10.498], [3.21, 6.731, 0.471], [7.77, 8.946, 3.296], [8.997, 6.799, 1.029], [1.038, 5.278, 4.718], [6.617, 10.743, 0.856], [7.769, 3.447, 8.253], [0.807, 6.009, 2.102], [8.637, 1.451, 4.196], [9.938, 3.706, 2.736], [9.86, 4.426, 9.492], [2.855, 2.128, 9.299], [1.757, 4.228, 0.094], [4.325, 3.401, 1.054], [9.726, 9.193, 0.456], [3.769, 3.912, 5.022], [8.589, 6.198, 3.94], [1.456, 8.664, 1.569], [1.496, 2.543, 5.271], [5.269, 7.935, 8.424], [7.285, 5.304, 10.318], [3.681, 6.43, 3.127], [6.626, 7.835, 5.792], [3.124, 8.759, 4.83], [4.548, 3.206, 7.621], [10.563, 2.593, 7.645], [3.786, 10.159, 0.27], [5.722, 7.551, 0.116], [0.688, 10.331, 6.383], [7.452, 2.774, 0.14], [6.546, 10.017, 7.448], [4.371, 6.081, 6.422], [9.841, 5.579, 7.116], [10.44, 8.218, 3.082], [6.35, 1.62, 5.589], [5.059, 8.588, 2.272], [2.021, 3.504, 2.749], [8.51, 0.5, 9.616], [3.726, 0.762, 6.407]], "Y": [[2.266, 8.532, 10.203], [4.751, 10.692, 2.15], [1.208, 3.56, 8.865], [10.438, 1.375, 5.796], [0.433, 10.625, 1.385], [5.005, 7.888, 4.359], [7.827, 5.9, 5.948], [7.403, 8.503, 1.208], [4.838, 4.295, 3.102], [5.517, 9.898, 9.608], [1.733, 7.585, 3.68], [5.29, 3.487, 9.836], [2.619, 9.528, 6.786], [8.003, 5.046, 2.126], [9.332, 6.71, 9.457], [7.52, 10.223, 5.106], [7.403, 1.26, 7.764]]}}, "structure_relaxed_by_dft": {"cubic_cell_side_angstrom": 10.788, "positions_angstrom": {"Al": [[0.58, 6.035, 6.379], [6.745, 8.261, 7.498], [9.338, 3.84, 7.465], [8.221, 3.902, 9.87], [7.405, 2.854, 4.78], [10.356, 9.011, 6.647], [7.907, 1.094, 0.386], [4.757, 0.925, 5.044], [2.146, 4.11, 5.577], [1.697, 5.888, 0.581], [2.609, 3.062, 1.099], [8.992, 7.871, 3.953], [9.658, 1.958, 2.891], [2.66, 0.553, 10.178], [2.031, 1.956, 3.714], [4.641, 6.998, 1.517], [6.202, 6.558, 9.518], [0.591, 4.588, 3.097], [4.029, 6.681, 7.989], [9.172, 9.663, 9.577], [4.842, 4.366, 6.326], [4.029, 1.454, 7.985], [10.573, 7.699, 1.332]], "O": [[5.54, 1.324, 9.048], [8.765, 3.443, 5.826], [3.448, 10.513, 8.662], [1.727, 4.862, 7.137], [1.133, 10.452, 10.099], [7.672, 8.665, 9.637], [6.019, 5.959, 2.22], [0.471, 1.159, 3.326], [8.908, 0.154, 6.677], [9.074, 8.478, 5.593], [10.014, 8.675, 8.363], [6.906, 3.369, 3.136], [5.441, 10.272, 4.298], [2.206, 1.376, 1.007], [6.344, 4.367, 5.424], [3.708, 1.387, 3.625], [4.803, 5.498, 9.106], [9.324, 1.132, 1.41], [0.776, 7.71, 6.048], [7.436, 6.666, 8.074], [2.614, 7.662, 8.204], [0.57, 6.952, 10.493], [3.209, 6.717, 0.471], [7.74, 8.896, 3.302], [8.995, 6.799, 1.034], [1.019, 5.282, 4.72], [6.619, 10.727, 0.848], [7.744, 3.464, 8.25], [0.807, 6.006, 2.102], [8.626, 1.442, 4.201], [9.921, 3.701, 2.748], [9.846, 4.423, 9.472], [2.869, 2.126, 9.284], [1.752, 4.22, 0.094], [4.321, 3.404, 1.062], [9.708, 9.19, 0.454], [3.752, 3.916, 5.007], [8.577, 6.166, 3.944], [1.453, 8.668, 1.566], [1.485, 2.553, 5.277], [5.26, 7.923, 8.414], [7.295, 5.317, 10.329], [3.683, 6.43, 3.12], [6.624, 7.825, 5.795], [3.135, 8.761, 4.818], [4.541, 3.198, 7.601], [10.544, 2.583, 7.657], [3.785, 10.163, 0.267], [5.715, 7.55, 0.113], [0.701, 10.338, 6.354], [7.428, 2.776, 0.14], [6.538, 10.008, 7.43], [4.397, 6.073, 6.415], [9.827, 5.577, 7.103], [10.426, 8.201, 3.081], [6.336, 1.618, 5.584], [5.056, 8.585, 2.258], [2.004, 3.499, 2.75], [8.49, 0.502, 9.601], [3.715, 0.749, 6.394]], "Y": [[2.273, 8.527, 10.197], [4.752, 10.684, 2.144], [1.214, 3.55, 8.854], [10.419, 1.386, 5.8], [0.434, 10.632, 1.371], [5.017, 7.885, 4.345], [7.808, 5.878, 5.951], [7.392, 8.491, 1.206], [4.852, 4.3, 3.107], [5.526, 9.895, 9.594], [1.738, 7.59, 3.672], [5.277, 3.473, 9.821], [2.609, 9.497, 6.779], [8.0, 5.037, 2.11], [9.326, 6.712, 9.45], [7.515, 10.187, 5.108], [7.407, 1.265, 7.736]]}}, "run_times": ["melt and quench on the learned potential PET-MAD-S 1.6 (with VASP's single points, to correct its pressure), 6 runs (100 atoms): 6,249 to 8,430 s each on 4 vCPUs (AMD EPYC).", "r²SCAN+rVV10 relaxation in VASP, 6 runs (100 atoms): 242 to 537 s each on 16 vCPUs (AMD EPYC, Intel Xeon).", "r²SCAN response to a field in VASP, 4 runs (100 atoms): 1,150 to 1,822 s each on 16 vCPUs (AMD EPYC, Intel Xeon).", "r²SCAN+rVV10 force constants in VASP, 4 runs (100 atoms): 455 to 550 s each on 16 vCPUs (AMD EPYC, Intel Xeon).", "r²SCAN+rVV10 elastic constants in VASP, 6 runs (100 atoms): 801 to 1,036 s each on 16 vCPUs (AMD EPYC, Intel Xeon).", "HSE06 levels in VASP, 4 runs (100 atoms): 173 to 288 s each on 16 vCPUs (AMD EPYC, Intel Xeon).", "r²SCAN optical spectrum in VASP, 4 runs (100 atoms): 655 to 1,086 s each on 16 vCPUs (AMD EPYC)."]}